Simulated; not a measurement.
{"formula": "FeHfBr6", "space_group": "C2/c", "property": "refractive index and optical absorption", "method": {"name": "r²SCAN+U+rVV10 by independent particles, moved to HSE06's gap, without excitons, local fields, phonons or spin–orbit coupling", "program": "dft", "known_error": "We have no test on magnets, and in our tests on 54 other crystals with direct gaps over 1.2 eV, it missed the refractive index measured below the gap by 3% on average."}, "notes": ["In a magnet one shift for all transitions is crude, and those within an ion's own shell, which colour many such crystals, are missing. Local fields would lower the index and the absorption most for light polarised perpendicular to its layers. In our tests on four layered semiconductors, that index less the one within the layers was 0.2 to 0.6 too high, so a large birefringence may be half the real one, and a small one many times too small or of the wrong sign.", "The onsets share the error of HSE06's gap. In our tests on 44 magnetic insulators of 3d metals, HSE06 missed the measured gap, mostly an edge of absorption, by 0.7 eV on average, and was usually too wide.", "Coordinates of k are in the reciprocal axes of the conventional cell.", "The remaining notes are on the crystal's structure and ground state.", "The crystal's structure is within 0.1 Å of space group P-31c.", "In our tests on five chlorides and bromides, the gap in r²SCAN with a U was up to 1.5 eV too narrow.", "r²SCAN+U+rVV10 can choose the wrong magnetic order, or give one to a crystal that really has none.", "With a U, an order of the d orbitals can distort a crystal far more than it really does."], "values": {"refractive_index_at_long_wavelengths": 2.06, "electronic_permittivity": 4.22, "refractive_index_at_589_nm": 2.14, "refractive_index_at_589_nm_by_polarisation": {"at 16° from c": 2.1, "at 16° from a": 2.15, "along b": 2.16}, "birefringence_at_long_wavelengths": 0.041, "birefringence_at_589_nm": 0.052, "abbe_number": 17, "onset_of_direct_absorption_at_1_per_μm_eV": 3.6, "onset_above_band_gap_eV": 0.17, "onset_of_direct_absorption_at_10_per_μm_eV": 4.03, "direct_absorption_at_589_nm_per_μm": 0, "efficiency_of_an_ideal_solar_cell_0.5_μm_thick_by_direct_absorption_percent": 0.8}, "structure": {"cell": {"a": 6.587, "b": 11.385, "c": 12.438, "beta": 90.21}, "sites": [["Fe", "4e", 0, 0.0002, 0.25], ["Hf", "4e", 0, 0.336, 0.25], ["Br", "8f", 0.1506, 0.1685, 0.3708], ["Br", "8f", 0.1707, 0.4917, 0.3731], ["Br", "8f", 0.1751, 0.16, 0.8707]], "relaxed_in": "r²SCAN+U+rVV10 (U = 2.5 eV on Fe)", "starting_structure": "a calculated one, made by putting other elements into a structure from the Materials Project or the Crystallography Open Database and relaxing it with the learned potential PET-OMat"}, "ground_state": {"method": "r²SCAN+U+rVV10", "program": "dft", "energy_above_hull_meV_per_atom": 0, "magnetic_order": "antiferromagnetic"}, "notes_on_the_results": {"notes": ["Every transition is moved up by 0.56 eV, which makes the least direct gap 3.46 eV, as in HSE06. The band gap in HSE06 is 3.43 eV, and without phonons nothing is absorbed between the two.", "The transition across r²SCAN+U+rVV10's least direct gap, at a point near k = (0.53, 0.01, −0.24), is weak: its Kane energy 2|p|²/m is 0.02 eV, as a mean over polarisations. The first transition at that point whose mean Kane energy is 1 eV or more lies 1.31 eV higher.", "Some polarisation reaches 1 per μm at 3.58 eV, and at 3.85 eV all of them do, a spread of 0.26 eV. The first polarisation lies along b and the last at 16° from a, 90° apart. In between, the strongest absorption falls back to 1.0 per μm, at 3.76 eV.", "Up to 10 eV, the mean ε₂, smoothed by 0.1 eV, has peaks of 5.6 at 4.8 eV, 4.9 at 7.1 eV and 5.3 at 8.7 eV.", "The remaining notes are on the crystal's structure and ground state.", "The crystal's relaxation began in space group P-31c with 16 atoms in the primitive cell, and didn't keep that symmetry."]}, "run_times": {"this_property": ["HSE06 single point with band energies (16 atoms, 24 k-points, bands at 5 k-points, spin-polarised): 59 s on 16 vCPUs (AMD EPYC).", "r²SCAN+U+rVV10 single point with independent-particle optics (16 atoms, 96 k-points, 48-point k-mesh for the optics, 187 bands, k·p interpolation between the k-points, spin-polarised): 2.7 min on 16 vCPUs (Intel Xeon).", "r²SCAN+U+rVV10 single point with independent-particle optics (16 atoms, 96 k-points, 1 k-point for the optics, 55 empty bands, spin-polarised): 66 s on 16 vCPUs (AMD EPYC).", "Together these used 77 vCPU-minutes."]}}